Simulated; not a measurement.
{"formula": "TlVHCl6", "space_group": "P1", "property": "relaxed structure and formation energy", "method": {"name": "r²SCAN+U+rVV10 (U = 1 eV on V)", "program": "our DFT code", "known_error": "On oxides and halides with a U in our tests, it missed measured formation enthalpies by 0.03 eV per atom and volumes by 2% on average. Its competing phases and elements may have used any of our builds. Put on one zero, their energies agreed within 0.13 meV per atom in nine of ten, but about one magnetic run in fifty ended in another state."}, "notes": ["A learned potential took the relaxation's first steps, and DFT finished it. No distortion of lower symmetry was looked for, except any that an order of spins or orbitals brings, so the crystal may be unstable against one.", "The values with spin–orbit coupling rest on a further run, with no atom moved and the spins started along c. All the others leave it out. In our tests on six compounds, our DFT code and VASP differed by 0.01 eV per atom on average in the coupling's effect on the formation energy.", "The hull is built from a list of measured and predicted phases of these elements, in the same method. Most of those were relaxed by a learned potential and then loosely by DFT, which in a few left the potential's cell as it was.", "The energies of the metals with a U, and of O₂, F₂ and Cl₂, each have a shift that is fitted to measured formation enthalpies.", "A label such as Cl1 counts that element's sites, in the structure's order.", "Our list of phases has no other structure of this formula, so none was compared.", "In our tests on five chlorides and bromides, the gap in r²SCAN with a U was up to 1.5 eV too narrow.", "r²SCAN+U+rVV10 can choose the wrong magnetic order, or give one to a crystal that really has none.", "A U can give moments to a compound with one d electron that really has none, as it does the metal SrVO₃, and VO₂, whose ions really pair."], "caution": "Some of these results are doubtful; see the notes after them.", "values": {"formation_energy_eV_per_atom": -1.058, "energy_above_hull_meV_per_atom": 66, "band_gap_eV": 1.09, "gap_is_direct": false, "least_direct_gap_eV": 1.15, "density_g_per_cm3": 3.4, "volume_Å3_per_atom": 25.44, "magnetic_order": "ferromagnetic", "kind_of_order_is_decided_in_this_method": false, "net_moment_μB_per_formula_unit": 1.0, "formation_energy_with_spin_orbit_eV_per_atom": -1.037, "band_gap_with_spin_orbit_eV": 1.09, "dimensions_of_bonding": 3, "is_polar": true, "nearest_neighbours_Å": {"H–Cl": 1.32, "V–Cl": 2.17, "Tl–Cl": 3.1}, "neighbours": {"Tl": "7 Cl at 3.10 to 3.52 Å [3 more Cl at 3.74 to 3.79 Å]", "V": "5 Cl at 2.17 to 2.37 Å [VCl₅ trigonal bipyramid]", "H": "1 Cl at 1.32 Å, facing 1 Cl at 2.08 Å (Cl–H···Cl 171°)", "Cl1": "1 V at 2.21 Å and 2 Tl at 3.32 and 3.46 Å", "Cl2": "1 H at 2.08 Å (bonded to another atom), 1 V at 2.37 Å and 1 Tl at 3.10 Å (V–Cl–Tl 135°)", "Cl3": "1 H at 1.32 Å and 1 Tl at 3.28 Å", "Cl4, Cl5 and Cl6": "1 V at 2.17 to 2.28 Å and 1 Tl at 3.22 to 3.52 Å (V–Cl–Tl 93 to 134°)"}, "lowest_mixture_of_other_formulas": [{"formula": "Tl2VCl6", "space_group": "I4/mmm", "share_of_atoms": 0.333, "formation_energy_eV_per_atom": -1.279, "structure_is_from": "Alexandria"}, {"formula": "VCl3", "space_group": "P-1", "share_of_atoms": 0.296, "formation_energy_eV_per_atom": -1.498, "structure_is_from": "the Materials Project"}, {"formula": "HCl", "space_group": "Cmc2_1", "share_of_atoms": 0.222, "formation_energy_eV_per_atom": -0.576, "structure_is_from": "the Materials Project"}, {"formula": "TlCl3", "space_group": "C2/m", "share_of_atoms": 0.148, "formation_energy_eV_per_atom": -0.855, "structure_is_from": "the Materials Project"}], "energy_above_that_mixture_meV_per_atom": 66}, "structure": {"cell": {"a": 6.255, "b": 6.207, "c": 6.623, "alpha": 90.38, "beta": 77.26, "gamma": 66.63}, "sites": [["Tl", "1a", 0, 0, 0], ["V", "1a", 0.7654, 0.62, 0.6338], ["H", "1a", 0.2572, 0.3192, 0.2843], ["Cl", "1a", 0.0642, 0.46, 0.7872], ["Cl", "1a", 0.0442, 0.6789, 0.3581], ["Cl", "1a", 0.3619, 0.0865, 0.2509], ["Cl", "1a", 0.5156, 0.5583, 0.9131], ["Cl", "1a", 0.6707, 0.4348, 0.4137], ["Cl", "1a", 0.5884, 0.9996, 0.7139]], "relaxed_in": "r²SCAN+U+rVV10 (U = 1 eV on V)", "before_relaxation": {"source": "a calculated one from the Alexandria database", "space_group": "P1", "cell": {"a": 6.557, "b": 6.699, "c": 7.086, "alpha": 87.46, "beta": 77, "gamma": 64.48}, "sites": [["Tl", "1a", 0, 0, 0], ["V", "1a", 0.7805, 0.6188, 0.5681], ["H", "1a", 0.2624, 0.3097, 0.2158], ["Cl", "1a", 0.0603, 0.3921, 0.7031], ["Cl", "1a", 0.0767, 0.6316, 0.3012], ["Cl", "1a", 0.38, 0.0928, 0.1632], ["Cl", "1a", 0.5019, 0.6061, 0.8224], ["Cl", "1a", 0.6644, 0.4828, 0.3618], ["Cl", "1a", 0.6704, 0.9719, 0.6287]]}}, "notes_on_the_results": {"notes": ["The lowest orders that were compared lie within 1 meV per magnetic atom of each other, so in this method the crystal would order only below about 10 K, if at all, unless other pairs of spins couple more strongly.", "The crystal's relaxation moved far from the starting structure.", "Through its 7 Cl, Tl shares an edge with 1 V, and corners with 2 Tl and 4 V. Through its 5 Cl, V shares an edge with 1 Tl, and corners with 4 Tl.", "The crystal's strongest bonds, judged by their lengths, formed layers before its relaxation, and now form a three-dimensional network. A bond that joins them, Tl–Cl, has shortened from 4.49 to 3.46 Å.", "The formation energy is relative to hcp Tl, V's fitted energy, H₂ molecules and Cl₂'s fitted energy.", "The magnetic order is undecided, since the lowest states are too close to rank with confidence.", "The gap depends on the order: in r²SCAN+U+rVV10 and on the same k-points, another state, with opposed spins and no net moment, has a gap that is 0.15 eV wider.", "Occupations of the d shells' natural orbitals, out of 1 for each spin, with U = 1 eV on V: V, majority 0.99, 0.40, 0.35, 0.30, 0.23 and minority 0.34, 0.28, 0.25, 0.17, 0.11.", "The electrons with a U may settle in several states, and this is the lowest that a search found in this cell.", "The band gap is indirect, from the zone-boundary point k = (0.5, 0, 0) to Γ. Both edges of the gap belong to the majority spin. The least direct gap within one spin lies at the zone-boundary point k = (0.5, 0, 0). Here k is in the reciprocal axes of the conventional cell."]}, "run_times": {"relaxation_and_ground_state": ["The learned potential PET-OMat, first guess at the structure, which DFT may not use (9 atoms): 13 s on 4 vCPUs (AMD EPYC).", "Our DFT code, r²SCAN+U+rVV10 single point, 17 runs (spin-polarised): from 7 s (9 atoms, 48 k-points) to 43 s (9 atoms, 120 k-points, light settings) on 16 vCPUs, summing to 4.2 min.", "Our DFT code, r²SCAN+U+rVV10 single point, 7 runs (9 atoms, light settings): from 17 s (3×3×3 k-mesh, spin-polarised) to 41 s (48 k-points, spin-polarised) on 4 vCPUs (Intel Xeon), summing to 3.6 min.", "Our DFT code, r²SCAN+U+rVV10 search for the lowest filling of the orbitals, 2 runs (9 atoms, spin-polarised, light settings): 16 s (18 k-points) and 53 s (12 k-points) on 4 vCPUs (AMD EPYC).", "Our DFT code, r²SCAN+U+rVV10 relaxation, 6 runs (spin-polarised): from 9 s (9 atoms, 48 k-points, 2 steps) to 1.8 min (9 atoms, 48 k-points, 13 steps) on 16 vCPUs, summing to 5.0 min.", "Our DFT code, r²SCAN+U+rVV10 single point with band energies, 4 runs (9 atoms, spin-polarised): from 14 s (36 k-points, bands at 16 k-points) to 37 s (192 k-points, bands at 45 k-points) on 16 vCPUs (Intel Xeon), summing to 1.7 min.", "Our DFT code, r²SCAN+U+rVV10+SOC single point with band energies (9 atoms, 36 k-points, bands at 16 k-points): 11 s on 16 vCPUs (AMD EPYC).", "Together these used 3.3 vCPU-hours."]}}